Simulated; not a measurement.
{"formula": "Ca3CdBr8", "space_group": "R-3m", "property": "band gap", "method": {"name": "HSE06, without phonons or spin–orbit coupling, but for the values that name the coupling", "program": "dft"}, "values": {"band_gap_eV": 4.28, "gap_type": "direct", "valence_top_at": "Γ", "conduction_bottom_at": "Γ", "least_direct_gap_eV": 4.28, "band_gap_with_spin_orbit_eV": 4.2}, "structure": {"cell": {"a": 4.154, "c": 75.154}, "sites": [["Ca", "3a", 0, 0, 0], ["Ca", "6c", 0, 0, 0.4177], ["Cd", "3b", 0, 0, 0.5], ["Br", "6c", 0, 0, 0.0631], ["Br", "6c", 0, 0, 0.147], ["Br", "6c", 0, 0, 0.2278], ["Br", "6c", 0, 0, 0.3121]], "relaxed_in": "r²SCAN+rVV10", "starting_structure": "a calculated one, made by putting other elements into a structure from the Materials Project or the Crystallography Open Database and relaxing it with the learned potential PET-OMat"}, "ground_state": {"method": "r²SCAN+rVV10", "program": "dft", "energy_above_hull_meV_per_atom": 8, "band_gap_eV": 3.63, "magnetic_order": "none"}, "notes_on_the_results": {"notes": ["The gap with spin–orbit coupling is HSE06's, less the 0.08 eV that the coupling takes from the gap in r²SCAN on this structure."], "on_the_method": {"known_error": "In our tests on ten ionic halides to which it gave 4 to 6 eV, HSE06 was 1.1 to 2.6 eV narrower than the measured band gap."}}, "run_times": {"this_property": ["HSE06 single point with band energies (12 atoms, 25 k-points, bands at 3 k-points): 28 s on 16 vCPUs (Intel Xeon).", "r²SCAN single point, 2 runs (12 atoms): 13 s (49 k-points) and 17 s (121 k-points) on 4 vCPUs (Intel Xeon).", "r²SCAN single point with band energies, 2 runs (12 atoms, 49 k-points): 14 s (bands at 6 k-points) and 28 s (bands at 29 k-points) on 4 vCPUs (Intel Xeon).", "r²SCAN+SOC single point with band energies (12 atoms, 49 k-points, with a search for the band edges over many further k-points): 19 s on 16 vCPUs (Intel Xeon).", "Together these used 17 vCPU-minutes.", "Of these, the runs added for a study of the band edges with spin–orbit coupling (methods run: r²SCAN, r²SCAN+SOC) used 9.9 vCPU-minutes.", "A calculation may also rest on runs that weren't added for it."]}}